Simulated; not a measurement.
{"formula": "Rb2NpF6", "space_group": "P-31m", "property": "refractive index and optical absorption", "method": {"name": "r²SCAN by independent particles, moved to HSE06's gap, without excitons, local fields, phonons or spin–orbit coupling", "program": "dft", "known_error": "We have no test on magnets, and in our tests on 54 other crystals with direct gaps over 1.2 eV, it missed the refractive index measured below the gap by 3% on average."}, "notes": ["Spin–orbit coupling, which is left out, splits a partly filled f shell, and may change the gap and this spectrum markedly.", "The onsets share the error of HSE06's gap. We have no test on such magnets, and in our tests on four magnetic dioxides of actinides HSE06 missed the measured gap by 0.3 eV on average.", "The remaining notes are on the crystal's structure and ground state.", "A partly filled 5f shell has several states in r²SCAN, and a calculation can end in one that is up to 0.1 eV per atom above the lowest, with another gap and another ranking of the magnetic orders.", "The ground state's moments on neptunium are the spins alone, without the orbital moments that spin–orbit coupling brings. The real moments on neptunium, and their order, may be quite different, or they may vanish.", "r²SCAN puts the filled 5f levels of neptunium too high and the empty ones too low, so the real gap may be much wider than r²SCAN's, as it was by 1.5 to 2 eV in our tests of three dioxides.", "r²SCAN can choose the wrong magnetic order, or give one to a crystal that really has none."], "caution": "Some of these results are doubtful; see the notes after them.", "values": {"refractive_index_at_long_wavelengths": 1.42, "electronic_permittivity": 2.02, "refractive_index_at_589_nm": 1.43, "refractive_index_at_589_nm_by_polarisation": {"across c": 1.43, "along c": 1.42}, "birefringence_at_long_wavelengths": 0.012, "birefringence_at_589_nm": 0.013, "abbe_number": 83, "onset_of_direct_absorption_at_1_per_μm_eV": 7.96, "onset_above_band_gap_eV": 3.75, "onset_of_direct_absorption_at_10_per_μm_eV": 8.06, "direct_absorption_at_589_nm_per_μm": 0, "efficiency_of_an_ideal_solar_cell_0.5_μm_thick_by_direct_absorption_percent": 0.0}, "structure": {"cell": {"a": 6.62, "c": 5.194}, "sites": [["Rb", "2c", "1/3", "2/3", 0], ["Np", "1b", 0, 0, 0.5], ["F", "6k", 0.2727, 0, 0.2662]], "relaxed_in": "r²SCAN", "starting_structure": "a calculated one from the Alexandria database"}, "ground_state": {"method": "r²SCAN", "program": "dft", "energy_above_hull_meV_per_atom": 49, "magnetic_order": "ferromagnetic", "kind_of_order_is_decided_in_this_method": false}, "notes_on_the_results": {"notes": ["Every transition is moved up by 2.17 eV, which makes the least direct gap 4.21 eV, as in HSE06. That is also its band gap.", "The transition across r²SCAN's least direct gap, at A, is forbidden or nearly so: its Kane energy 2|p|²/m is under 0.01 eV. No transition at that point up to 3.0 eV higher has a mean Kane energy of 1 eV.", "Direct absorption that is under 1 per μm, but can still matter in a thick piece, begins at the least direct gap of 4.21 eV.", "Up to 11 eV, the mean ε₂, smoothed by 0.1 eV, has 5 peaks, of which the lowest in energy and the most prominent are 1.3 at 8.4 eV, 1.5 at 9.2 eV, 1.1 at 10.2 eV and 1.3 at 10.7 eV.", "The shift exceeds the gap that it corrects, so the strength of the absorption near the edge is uncertain. Where that absorption is strong, the index is uncertain too, even at long wavelengths. In a magnet one shift for all transitions is crude, and those within an ion's own shell, which colour many such crystals, are missing. With Np, spin–orbit coupling could lower the edge by anything from almost nothing to about 1.2 eV, and no value from this spectrum is corrected for that. If p, d or f levels of Np form a band edge, spin–orbit coupling mixes them, which can brighten a weak or forbidden transition, though not one that parity forbids. r²SCAN misplaces the f levels of Np, so the transitions from or to them are unreliable.", "The remaining notes are on the crystal's structure and ground state.", "The crystal lies 49 meV per atom above another structure of this formula, one built by analogy with a form of Rb₂UF₆, in space group Cmcm.", "The magnetic order is undecided, since the lowest states are too close to rank with confidence."]}, "run_times": {"this_property": ["HSE06 single point with band energies, 2 runs (9 atoms, 32 k-points, bands at 4 k-points, spin-polarised): 2.9 to 3.1 min each on 16 vCPUs (Intel Xeon).", "PBEsol+U single point, 2 runs (9 atoms, 12 k-points, spin-polarised): 6 to 17 s each on 4 vCPUs (Intel Xeon).", "PBEsol+U search for the lowest filling of the orbitals (9 atoms, 12 k-points, spin-polarised, light settings): 75 s on 4 vCPUs (Intel Xeon).", "r²SCAN single point with independent-particle optics, 2 runs (9 atoms, 192 k-points, spin-polarised): 23 s (1 k-point for the optics, 28 empty bands) and 5.2 min (50 empty bands, k·p interpolation between the k-points) on 16 vCPUs.", "Together these used 3.2 vCPU-hours."]}}